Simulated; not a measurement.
{"material": "Rh(111) on MgSiN₂(010) (β-NaFeO₂ structure)", "family": "metal films on covalent crystals", "design": {"metal": "Rh(111)", "substrate": "MgSiN2(010)"}, "interface": "Rh(111) on MgSiN₂(010) (β-NaFeO₂ structure)", "metal_structure": "fcc", "model": "A clean film on a clean face, at 0 K. It is strained to a common cell with at least six of its atoms to a layer, and never to a smaller one or a multiple of that, even where the two lattices match, so it usually meets the face at many different sites. The work of adhesion is the work to part them, or twice the metal's surface energy if that is less. The contact angle follows from it by the Young–Dupré equation.", "method": "r²SCAN+rVV10 with PAW at 450 eV, in the DFT code. The learned potential PET-MAD searched for the face's reconstruction and the film's placing, and DFT relaxed the lowest that it found, with the ceramic's lower half held and the film's outer layers rigid. There is no dipole correction. Each material's crystal and surface energy, and an insulator's band edges, were calculated once beforehand, and aren't among this design's timed runs.", "check_against_measurements": {"summary": "This method failed its check. The work of adhesion was compared with published wetting, mostly read at second hand. Nearly all is of liquid drops, whose works were divided by 0.78, the median ratio of the liquids' measured tensions to the calculated surface energies. On 27 pairs, changes were 0.65 J/m² off, where 0.45 was allowed and predicting none gives 0.61, and the values were 0.7 J/m² too high on average, perhaps because the measured faces were oxidised. Changes of metal on one crystal were 0.44 off, against 0.70, and changes of crystal 0.92, against 0.36. The angle was not scored, and the height and the barrier are unchecked. Only six of the listed crystals were compared, and no film of Sb, Bi or a compound.", "properties": {}}, "work_of_adhesion_J_per_m2": 2.31, "work_to_part_J_per_m2": 2.31, "work_to_part_before_sides_relax_J_per_m2": 3.45, "work_to_part_by_PET_MAD_J_per_m2": 1.77, "given_back_as_sides_relax_J_per_m2": {"film": 0.35, "ceramic": 0.79}, "contact_angle_degrees": 98, "metal_surface_energy_J_per_m2": 2.67, "ceramic_surface_energy_mean_of_both_faces_J_per_m2": 2.35, "first_layer_above_highest_ceramic_atom_angstrom": 1.77, "first_layer_to_nearest_ceramic_atom": {"Rh–N": {"least_angstrom": 2.1, "mean_angstrom": 2.49, "film_atoms": 13, "film_atoms_near_the_least": 8, "near_means_within_angstrom": 0.35}, "Rh–Si": {"least_angstrom": 2.32, "mean_angstrom": 2.89, "film_atoms": 13, "film_atoms_near_the_least": 5, "near_means_within_angstrom": 0.35}, "Rh–Mg": {"least_angstrom": 2.47, "mean_angstrom": 2.96, "film_atoms": 13, "film_atoms_near_the_least": 6, "near_means_within_angstrom": 0.35}}, "in_the_top_angstrom_of_a_cell_of_the_bare_face": "2 N, 1 Mg and 1 Si", "area_angstrom2": 78.6, "film_principal_strains": [0.0272, -0.0527], "angle_as_laid_between_film_shortest_in_plane_bond_and_face_shortest_repeat_degrees": 8.6, "k_mesh": [4, 3, 1], "electron_barrier_with_HSE06_edges_eV": 3.15, "ceramic_HSE06_gap_on_its_mesh_eV": 5.58, "barrier_range_over_the_middle_atoms_eV": 0.23, "barrier_definition": "The bulk's HSE06 conduction edge, lined up on the electrostatic potential at the slab's middle atoms, less the slab's r²SCAN+rVV10 Fermi level. The range is the span of those atoms' line-ups. That span is between single sites of a thin, relaxed slab, and isn't the mean's error. In 173 test designs the innermost atoms alone moved the mean by at most about 0.25 eV.", "bulk_HSE06_and_r2SCAN_edges_seconds_on_16_CPUs": 57, "crystals": ["MgSiN₂ is indexed in Pna21, with a = 5.263 Å, b = 6.444 Å, c = 4.979 Å, as DFT relaxed it. It started from the Materials Project's entry mp-3677, which PET-MAD relaxed first."], "structure_relaxed_by_PET_MAD": {"cell_angstrom": [[4.979, 5.263, 0.0], [-9.957, 5.263, 0.0], [0.0, 0.0, 31.194]], "elements": ["N", "N", "N", "Si", "Si", "Si", "Mg", "Mg", "Mg", "N", "N", "N", "N", "N", "N", "Mg", "Mg", "Mg", "Si", "Si", "Si", "N", "N", "N", "N", "N", "N", "Si", "Si", "Si", "Mg", "Mg", "Mg", "N", "N", "N", "N", "N", "N", "Mg", "Mg", "Mg", "Si", "Si", "Si", "N", "N", "N", "N", "N", "N", "Si", "Si", "Si", "Mg", "Mg", "Mg", "N", "N", "N", "N", "N", "N", "Mg", "Mg", "Mg", "Si", "Si", "Si", "N", "N", "N", "N", "N", "N", "Si", "Si", "Si", "Mg", "Mg", "Mg", "N", "N", "N", "N", "N", "N", "Mg", "Mg", "Mg", "Si", "Si", "Si", "N", "N", "N", "Rh", "Rh", "Rh", "Rh", "Rh", "Rh", "Rh", "Rh", "Rh", "Rh", "Rh", "Rh", "Rh", "Rh", "Rh", "Rh", "Rh", "Rh", "Rh", "Rh", "Rh", "Rh", "Rh", "Rh", "Rh", "Rh", "Rh", "Rh", "Rh", "Rh", "Rh", "Rh", "Rh", "Rh", "Rh", "Rh", "Rh", "Rh", "Rh", "Rh", "Rh", "Rh", "Rh", "Rh", "Rh", "Rh", "Rh", "Rh", "Rh", "Rh", "Rh", "Rh"], "positions_angstrom": [[-2.961, 8.417, 5.5], [2.018, 3.154, 5.5], [-2.961, 3.154, 5.5], [-7.386, 4.611, 5.992], [2.571, 4.611, 5.992], [-2.408, 4.611, 5.992], [-4.986, 3.083, 5.652], [-4.986, 8.346, 5.652], [-0.007, 3.083, 5.652], [-5.761, 4.98, 5.897], [4.196, 4.98, 5.897], [-0.783, 4.98, 5.897], [-3.268, 5.535, 7.119], [-8.246, 5.535, 7.119], [1.711, 5.535, 7.119], [-2.54, 7.409, 7.232], [-7.518, 7.409, 7.232], [-2.54, 2.146, 7.232], [-5.001, 5.637, 7.292], [-0.022, 0.374, 7.292], [-0.022, 5.637, 7.292], [-0.446, 7.321, 7.475], [-5.424, 7.321, 7.475], [-0.446, 2.058, 7.475], [-5.425, 4.689, 8.716], [-5.425, 9.952, 8.716], [-0.446, 4.689, 8.716], [-4.976, 8.259, 8.892], [0.003, 2.996, 8.892], [-4.976, 2.996, 8.892], [-7.534, 4.809, 8.953], [2.423, 4.809, 8.953], [-2.556, 4.809, 8.953], [-3.245, 8.138, 9.087], [1.733, 2.875, 9.087], [-3.245, 2.875, 9.087], [-0.759, 7.638, 10.322], [-5.738, 7.638, 10.322], [-0.759, 2.374, 10.322], [-0.06, 5.708, 10.502], [-5.038, 5.708, 10.502], [-0.06, 0.445, 10.502], [-2.489, 7.524, 10.52], [-7.467, 7.524, 10.52], [-2.489, 2.261, 10.52], [-2.935, 5.836, 10.713], [-7.914, 5.836, 10.713], [2.043, 5.836, 10.713], [-2.936, 8.471, 11.934], [2.053, 3.207, 11.936], [-2.931, 3.201, 11.936], [-7.466, 4.897, 12.121], [2.484, 4.897, 12.142], [-2.484, 4.89, 12.126], [-5.042, 3.067, 12.148], [-5.056, 8.346, 12.146], [-0.055, 3.074, 12.142], [-5.738, 5.01, 12.301], [4.214, 5.028, 12.327], [-0.757, 5.004, 12.332], [-3.249, 5.518, 13.545], [-8.22, 5.521, 13.551], [1.726, 5.496, 13.593], [-2.553, 7.429, 13.714], [-7.552, 7.474, 13.755], [-2.531, 2.174, 13.721], [-4.974, 5.639, 13.715], [0.011, 0.382, 13.745], [-0.008, 5.612, 13.773], [-0.462, 7.298, 13.961], [-5.438, 7.32, 13.959], [-0.417, 2.074, 13.96], [-5.403, 4.668, 15.089], [-5.41, 9.959, 15.148], [-0.495, 4.683, 15.197], [-4.969, 8.286, 15.349], [-0.004, 3.011, 15.399], [-4.979, 3.008, 15.337], [-7.475, 4.725, 15.312], [2.446, 4.862, 15.489], [-2.621, 4.809, 15.406], [-3.259, 8.107, 15.56], [1.718, 2.94, 15.604], [-3.264, 2.863, 15.532], [-0.806, 7.718, 16.779], [-5.744, 7.703, 16.77], [-0.773, 2.22, 16.738], [-0.154, 5.72, 16.969], [-5.24, 5.667, 16.867], [0.123, 0.375, 16.887], [-2.532, 7.472, 17.005], [-7.451, 7.452, 16.94], [-2.479, 2.291, 16.959], [-3.056, 5.781, 17.199], [-7.689, 5.748, 17.029], [1.914, 5.922, 17.271], [-5.863, 12.615, 19.021], [-2.141, 15.392, 18.844], [-3.255, 12.982, 19.126], [-7.504, 14.591, 18.613], [-8.642, 12.142, 19.166], [-4.815, 14.944, 19.259], [-10.287, 14.015, 18.666], [-6.356, 16.972, 19.294], [-11.84, 16.083, 19.028], [-12.919, 13.71, 19.069], [-9.021, 16.535, 19.159], [-14.41, 15.74, 19.31], [-10.543, 18.605, 18.848], [-4.755, 13.423, 21.39], [-5.916, 11.011, 21.304], [-2.029, 13.863, 21.266], [-6.304, 15.436, 21.343], [-7.409, 13.061, 21.285], [-3.579, 15.863, 21.357], [-8.986, 15.022, 21.25], [-10.07, 12.644, 21.316], [-10.5, 17.06, 21.232], [-11.621, 14.647, 21.272], [-7.824, 17.489, 21.394], [-13.139, 16.693, 21.372], [-14.355, 14.215, 21.362], [-3.5, 14.352, 23.507], [-4.649, 11.923, 23.507], [-5.798, 9.494, 23.507], [-5.032, 16.376, 23.507], [-6.181, 13.947, 23.507], [-7.33, 11.518, 23.507], [-7.713, 15.972, 23.507], [-8.862, 13.542, 23.507], [-9.245, 17.996, 23.507], [-10.394, 15.567, 23.507], [-11.543, 13.138, 23.507], [-11.926, 17.591, 23.507], [-13.075, 15.162, 23.507], [-6.054, 12.463, 25.694], [-2.224, 15.297, 25.694], [-3.373, 12.868, 25.694], [-7.586, 14.487, 25.694], [-8.734, 12.058, 25.694], [-4.905, 14.892, 25.694], [-10.266, 14.082, 25.694], [-6.437, 16.916, 25.694], [-11.798, 16.106, 25.694], [-12.947, 13.677, 25.694], [-9.118, 16.511, 25.694], [-14.479, 15.702, 25.694], [-10.649, 18.536, 25.694]]}, "structure_relaxed_by_DFT": {"cell_angstrom": [[4.979, 5.263, 0.0], [-9.957, 5.263, 0.0], [0.0, 0.0, 31.194]], "elements": ["N", "N", "N", "Si", "Si", "Si", "Mg", "Mg", "Mg", "N", "N", "N", "N", "N", "N", "Mg", "Mg", "Mg", "Si", "Si", "Si", "N", "N", "N", "N", "N", "N", "Si", "Si", "Si", "Mg", "Mg", "Mg", "N", "N", "N", "N", "N", "N", "Mg", "Mg", "Mg", "Si", "Si", "Si", "N", "N", "N", "N", "N", "N", "Si", "Si", "Si", "Mg", "Mg", "Mg", "N", "N", "N", "N", "N", "N", "Mg", "Mg", "Mg", "Si", "Si", "Si", "N", "N", "N", "N", "N", "N", "Si", "Si", "Si", "Mg", "Mg", "Mg", "N", "N", "N", "N", "N", "N", "Mg", "Mg", "Mg", "Si", "Si", "Si", "N", "N", "N", "Rh", "Rh", "Rh", "Rh", "Rh", "Rh", "Rh", "Rh", "Rh", "Rh", "Rh", "Rh", "Rh", "Rh", "Rh", "Rh", "Rh", "Rh", "Rh", "Rh", "Rh", "Rh", "Rh", "Rh", "Rh", "Rh", "Rh", "Rh", "Rh", "Rh", "Rh", "Rh", "Rh", "Rh", "Rh", "Rh", "Rh", "Rh", "Rh", "Rh", "Rh", "Rh", "Rh", "Rh", "Rh", "Rh", "Rh", "Rh", "Rh", "Rh", "Rh", "Rh"], "positions_angstrom": [[-2.961, 8.417, 5.5], [2.018, 3.154, 5.5], [-2.961, 3.154, 5.5], [-7.386, 4.611, 5.992], [2.571, 4.611, 5.992], [-2.408, 4.611, 5.992], [-4.986, 3.083, 5.652], [-4.986, 8.346, 5.652], [-0.007, 3.083, 5.652], [-5.761, 4.98, 5.897], [4.196, 4.98, 5.897], [-0.783, 4.98, 5.897], [-3.268, 5.535, 7.119], [-8.246, 5.535, 7.119], [1.711, 5.535, 7.119], [-2.54, 7.409, 7.232], [-7.518, 7.409, 7.232], [-2.54, 2.146, 7.232], [-5.001, 5.637, 7.292], [-0.022, 0.374, 7.292], [-0.022, 5.637, 7.292], [-0.446, 7.321, 7.475], [-5.424, 7.321, 7.475], [-0.446, 2.058, 7.475], [-5.425, 4.689, 8.716], [-5.425, 9.952, 8.716], [-0.446, 4.689, 8.716], [-4.976, 8.259, 8.892], [0.003, 2.996, 8.892], [-4.976, 2.996, 8.892], [-7.534, 4.809, 8.953], [2.423, 4.809, 8.953], [-2.556, 4.809, 8.953], [-3.245, 8.138, 9.087], [1.733, 2.875, 9.087], [-3.245, 2.875, 9.087], [-0.759, 7.638, 10.322], [-5.738, 7.638, 10.322], [-0.759, 2.374, 10.322], [-0.06, 5.708, 10.502], [-5.038, 5.708, 10.502], [-0.06, 0.445, 10.502], [-2.489, 7.524, 10.52], [-7.467, 7.524, 10.52], [-2.489, 2.261, 10.52], [-2.935, 5.836, 10.713], [-7.914, 5.836, 10.713], [2.043, 5.836, 10.713], [-2.934, 8.47, 11.936], [2.051, 3.208, 11.936], [-2.93, 3.203, 11.938], [-7.461, 4.898, 12.117], [2.487, 4.898, 12.138], [-2.48, 4.892, 12.126], [-5.035, 3.07, 12.141], [-5.049, 8.348, 12.139], [-0.052, 3.079, 12.132], [-5.731, 5.009, 12.3], [4.218, 5.025, 12.315], [-0.751, 5.008, 12.324], [-3.237, 5.525, 13.544], [-8.215, 5.53, 13.539], [1.733, 5.506, 13.586], [-2.538, 7.433, 13.716], [-7.541, 7.474, 13.75], [-2.526, 2.182, 13.727], [-4.963, 5.645, 13.709], [0.015, 0.387, 13.727], [-0.003, 5.62, 13.762], [-0.448, 7.308, 13.954], [-5.433, 7.324, 13.947], [-0.418, 2.078, 13.941], [-5.39, 4.678, 15.083], [-5.41, 9.963, 15.12], [-0.503, 4.688, 15.174], [-4.963, 8.292, 15.338], [0.0, 3.017, 15.375], [-4.963, 3.018, 15.334], [-7.463, 4.736, 15.286], [2.462, 4.86, 15.464], [-2.621, 4.826, 15.418], [-3.249, 8.124, 15.537], [1.721, 2.952, 15.573], [-3.249, 2.881, 15.532], [-0.792, 7.725, 16.768], [-5.74, 7.724, 16.762], [-0.77, 2.221, 16.709], [-0.126, 5.717, 16.925], [-5.259, 5.674, 16.865], [0.139, 0.383, 16.846], [-2.526, 7.519, 16.998], [-7.449, 7.486, 16.932], [-2.472, 2.291, 16.961], [-3.013, 5.816, 17.227], [-7.666, 5.773, 16.987], [1.941, 5.905, 17.236], [-5.865, 12.58, 18.964], [-2.164, 15.367, 18.817], [-3.28, 12.978, 19.106], [-7.54, 14.514, 18.701], [-8.684, 12.082, 19.1], [-4.848, 14.912, 19.188], [-10.297, 14.005, 18.684], [-6.393, 16.933, 19.204], [-11.848, 16.081, 18.998], [-12.917, 13.704, 19.086], [-9.032, 16.508, 19.098], [-14.42, 15.712, 19.238], [-10.566, 18.585, 18.882], [-4.773, 13.409, 21.324], [-5.925, 11.004, 21.243], [-2.056, 13.849, 21.225], [-6.303, 15.433, 21.29], [-7.434, 13.061, 21.211], [-3.59, 15.863, 21.289], [-9.004, 15.025, 21.217], [-10.12, 12.608, 21.256], [-10.51, 17.06, 21.186], [-11.636, 14.64, 21.225], [-7.835, 17.478, 21.335], [-13.164, 16.678, 21.308], [-14.368, 14.212, 21.297], [-3.52, 14.338, 23.446], [-4.669, 11.909, 23.446], [-5.818, 9.48, 23.446], [-5.052, 16.362, 23.446], [-6.201, 13.933, 23.446], [-7.35, 11.504, 23.446], [-7.733, 15.958, 23.446], [-8.882, 13.528, 23.446], [-9.264, 17.982, 23.446], [-10.413, 15.553, 23.446], [-11.562, 13.124, 23.446], [-11.945, 17.577, 23.446], [-13.094, 15.148, 23.446], [-6.073, 12.449, 25.633], [-2.243, 15.283, 25.633], [-3.392, 12.854, 25.633], [-7.605, 14.473, 25.633], [-8.754, 12.044, 25.633], [-4.924, 14.878, 25.633], [-10.286, 14.068, 25.633], [-6.456, 16.902, 25.633], [-11.818, 16.093, 25.633], [-12.967, 13.663, 25.633], [-9.137, 16.497, 25.633], [-14.499, 15.688, 25.633], [-10.669, 18.522, 25.633]]}, "run_times": ["search of a film's placings with PET-MAD (148 atoms): 150 s on 16 vCPUs (AMD EPYC).", "r²SCAN+rVV10 relaxation of a slab, 5 runs (52 to 148 atoms): 26 to 678 s each on 16 vCPUs (AMD EPYC, Intel Xeon).", "r²SCAN+rVV10 levels of a slab (148 atoms): 161 s on 16 vCPUs (AMD EPYC)."]}